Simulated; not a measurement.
{"formula": "NaAm3I8", "space_group": "R-3m", "property": "orbital make-up of the electronic states", "method": {"name": "r²SCAN+rVV10, with Löwdin's projections of the states", "program": "our DFT code", "known_error": "In our tests on 61 crystals, our DFT code and VASP agreed within 0.05 eV on a centre and 1 point on a share nine times in ten, but another choice of orbitals often changes a share by 10 to 60% of itself, and typically moves a centre by 0.1 eV, or by 0.3 for an early metal's d and 0.7 for a metal's p."}, "notes": ["Our DFT code projects the states on free atoms' orbitals, made orthogonal by Löwdin's method, and our own script averages over energy, so counts and shares are approximate.", "A shell's centre is the mean energy of the middle 80% of its filled states, over all its element's atoms, and its marks are the means around their 10% and 90% points. Its count includes its share of the bonds, so a formally empty shell has one too.", "Energies are from the Fermi level, and states are counted down to −12 eV, or −17 for Am 6d and I 5p. A shell may have gaps between its marks, so its centre is a mean and needn't be a level. Weight in a distant band can pull a mark far out, and the centre too.", "In reality the 5f states of Am are much changed by spin–orbit coupling and by correlation, which are left out, so their figures are only a rough guide.", "Densities of states are of both spins, and are converged to about 5%, except beside narrow peaks and in dips. Those at the Fermi level are averaged over about 0.1 eV, so beside a steep edge they take in its tail.", "The rest of the states lies in shells that aren't named, such as most elements' outer s, or in no orbital, as between the atoms. Most metals' empty p shells aren't projected on, so their neighbours' counts and shares take in part of that weight.", "The d shell of Am is wide enough to take in part of the neighbours' states, so its weight in the filled states and at the Fermi level can be too high.", "These states are calculated without spin–orbit coupling, which would split I 5p.", "The remaining notes are on the crystal's structure and ground state.", "Nearly all the compounds of Am from which the hull is built are copies of like elements' compounds, so a missing competing phase is likelier than usual.", "A partly filled 5f shell has several states in r²SCAN, and a calculation can end in one that is up to 0.1 eV per atom above the lowest, with another gap and another ranking of the magnetic orders. In our tests, r²SCAN's volumes for metals with moments on americium ran from 4 to 15% too large. In our tests against measurement, r²SCAN bound trivalent americium too weakly, by about 0.8 eV for each Am atom, and tetravalent by 0.4. So it can make americium divalent where it really isn't.", "The ground state's moments on americium are the spins alone, without the orbital moments that spin–orbit coupling brings. In trivalent americium, the usual kind, the orbital moment cancels the spin, so americium may really have no moment.", "Without a U, r²SCAN+rVV10 can turn an insulating oxide or halide with moments into a metal.", "r²SCAN+rVV10 can give a metal moments that are too large, or that the real one lacks, and can choose the wrong order."], "caution": "The crystal's structure or ground state is in some doubt; see the notes after the results.", "structure": {"cell": {"a": 9.07, "c": 21.092}, "sites": [["Na", "3a", 0, 0, 0], ["Am", "9e", 0.5, 0, 0], ["I", "6c", 0, 0, 0.2451], ["I", "18h", 0.166, 0.834, 0.5815]], "relaxed_in": "r²SCAN+rVV10", "starting_structure": "a guess, made by putting other elements into another crystal's structure, with its cell estimated from like compounds, by learned potentials and a fit to DFT's volumes"}, "values": {"filled_shells": {"Am 6d": {"electrons_per_atom": 1.6, "centre_eV": null, "lower_mark_eV": null, "upper_mark_eV": -2.4}, "Am 5f": {"electrons_per_atom": 6.7, "centre_eV": -0.4, "lower_mark_eV": -0.9, "upper_mark_eV": -0.2}, "I 5p": {"electrons_per_atom": 5.3, "centre_eV": -2.87, "lower_mark_eV": -3.9, "upper_mark_eV": -2.0}}, "states_at_the_fermi_level_per_eV_per_atom": 0.79, "mean_states_per_eV_per_atom_in_ranges_from_the_fermi_level": {"−1.5 to 0 eV": 1.11, "−0.3 to 0 eV": 1.65, "0 to 0.3 eV": 0.27, "0 to 1.5 eV": 0.055}, "shares_at_the_fermi_level_percent": {"Am 5f": 87, "I 5p": 10, "Am 6d": 2, "the rest": 1}, "states_at_the_fermi_level_per_eV_per_atom_of_its_element": {"Am 6d": 0.052, "Am 5f": 2.74, "I 5p": 0.12}}, "ground_state": {"method": "r²SCAN+rVV10", "program": "our DFT code", "energy_above_hull_meV_per_atom": 0, "magnetic_order": "ferromagnetic", "kind_of_order_is_decided_in_this_method": false}, "notes_on_the_results": {"notes": ["Part of Am 6d lies far down, among the s bands, which pull its lower mark down to −13.0 eV, and can pull its centre too, which comes out at −4.80 eV, so neither is given as a value.", "Within 1.5 eV of the Fermi level the density of states, per eV and atom and averaged over about 0.1 eV, is highest (3.81) at −0.40 eV. It stays above half of that from −0.62 to −0.18 eV. Unaveraged, it is under 0.002, as in a gap or a very light band, from about +0.17 to +1.52 eV.", "The remaining notes are on the crystal's structure and ground state.", "The crystal's relaxation began in space group C2/m with 12 atoms in the primitive cell, and ended within 0.03 Å of the higher symmetry of space group R-3m.", "The magnetic order is undecided, since the lowest states are too close to rank with confidence.", "The ground state's Fermi level lies about 0.1 eV below a gap of about 1.4 eV, with 1 hole between them for every 12 atoms. DFT can miss strong correlation in the 5f bands of americium, so the real states at the Fermi level may be quite different.", "Spin–orbit coupling takes the ground state's density of states at the Fermi level from 0.79 to 1.45 per eV per atom. So large a change may come from a sharp peak, and is then unreliable."]}, "run_times": {"this_property": ["Our DFT code, r²SCAN+rVV10 single point with density of states (12 atoms, 5×5×5 k-mesh, 9×9×9 k-mesh for the density of states, spin-polarised): 6.7 min on 16 vCPUs (Intel Xeon)."]}}